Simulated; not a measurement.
{"formula": "LaIrSb2", "space_group": "Cmmm", "property": "optical response and colour of a metal", "method": {"name": "r²SCAN+rVV10", "program": "dft", "known_error": "In our tests on 21 metals, its reflectance near 633 nm missed the measured one by 4 percentage points in the median, but by 19 to 28 in copper, TiN and AuAl₂, and in an earlier test by 38 in VN."}, "notes": ["The spectrum is that of independent particles, without local fields or spin–orbit coupling. The free electrons' damping isn't calculated, but taken as 0.1 eV. The transitions between bands are smeared by 0.1 eV, and their lifetimes, which would smooth peaks and dips, are left out.", "A reflectance is a flat surface's at normal incidence, and the colour is that of its mirror reflection in daylight. They and ε are means over polarisations. The film is free-standing and has that mean ε, and the sunlight is AM1.5G. The sphere is far smaller than the wavelength, and a value for a range is a mean over photon energy. The dip is the lowest clear local minimum from 390 to 750 nm, and its place is only rough.", "r²SCAN+rVV10 misplaces the f levels of La, so the transitions from or to them are unreliable.", "The lowest plasmon is taken as the first energy at which ε₁ rises through zero with an ε₂ under 2, or under 5 if that zero is sharp. The strongest peak of energy loss can lie far higher. Over 8 eV ε₁ often grazes zero, so the plasmon can be many eV wide, and another zero could have counted. Its energy hasn't been tested against measurement."], "values": {"unscreened_plasma_energy_of_free_electrons_eV": 2.61, "least_unscreened_plasma_energy_over_polarisations_eV": 1.83, "polarisation_of_plasmon_and_onset": "along a", "lowest_plasmon_eV": 15.32, "interband_onset_eV": null, "reflectance_percent": {"450 nm": 45, "550 nm": 46, "633 nm": 49, "650 nm": 49}, "permittivity_at_633_nm": {"ε1": 9.9, "ε2": 21}, "dip_in_reflectance": {"wavelength_nm": 420, "reflectance_percent": 44}, "interband_ε2": {"0.5 eV": 22, "0.75 eV": 18, "1 eV": 17, "1.25 eV": 18, "1.5 eV": 18, "2 eV": 20, "3 eV": 16, "5 eV": 11}, "colour_CIELAB": {"L*": 74, "a*": 0, "b*": 2, "C*": 2}, "sunlight_absorbed_by_an_opaque_piece_percent": 51, "daylight_through_a_10_nm_film_percent": 24, "width_of_hyperbolic_range_eV": 0.0, "absorption_of_a_small_sphere_in_water_um2_per_um3": {"400 to 700 nm": 11, "700 to 1350 nm": 4.1}, "mean_interband_ε2_from_800_to_2500_nm": 18}, "structure": {"cell": {"a": 5.858, "b": 7.995, "c": 4.306}, "sites": [["La", "2a", 0, 0, 0], ["Ir", "2b", 0.5, 0, 0], ["Sb", "4j", 0, 0.3045, 0.5]], "relaxed_in": "r²SCAN+rVV10", "starting_structure": "a calculated one from the Alexandria database"}, "ground_state": {"method": "r²SCAN+rVV10", "program": "dft", "energy_above_hull_meV_per_atom": 99, "magnetic_order": "none"}, "notes_on_the_results": {"notes": ["The free electrons' plasma energy is 2.61 eV (3.6 along a, 1.8 along b and 2.1 along c). The plasmon is given for light polarised along a, where the crystal conducts best. That polarisation's ε₁ first rises through zero at 0.99 eV, but with an ε₂ of 28 that is too damped to count as a plasmon. The lowest zero that is sharp, or has little loss, is the plasmon at 15.32 eV.", "For light polarised along a, the ε₂ of the transitions between bands is already over 1 at 0.3 eV, the lowest energy that is looked at, so no onset is given. A clear window, in which it stays under 1 just above the plasmon, is looked for only where the plasmon lies under 5 eV.", "At 633 nm, by axis, ε is 5.6 + 14i along a, 11 + 25i along b and 14 + 23i along c. Depending on the polarisation, it reflects 42% along a, 53% along b and 51% along c, a contrast of 10 points by the unrounded values.", "The absorption of a small sphere of it in water has no strong, clear peak between 0.5 and 5 eV, but rises to 48 μm² per μm³ by 5 eV. The sphere's plasmon needs ε₁ near −3.5 and a small ε₂.", "From 3.27 eV to 4.24 eV, ε₁ is negative for one polarisation and positive for another, and that is the widest of several such stretches. But to count as hyperbolic it has to be larger in size than ε₂ in both, and no such range is 0.05 eV wide. Within that stretch it comes nearest at 3.88 eV, where ε is 3.1 + 20i along a, 2.6 + 16i along b and −2.4 + 15i along c."]}, "run_times": {"this_property": ["r²SCAN+rVV10 single point with independent-particle optics (4 atoms, 648 k-points, 324-point k-mesh for the optics, 76 bands, k·p interpolation between the k-points): 82 s on 4 vCPUs (Intel Xeon)."]}}